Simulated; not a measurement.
{"formula": "Ta4NiP", "space_group": "P4/mcc", "property": "orbital make-up of the electronic states", "method": {"name": "r²SCAN, with Löwdin's projections of the states", "program": "our DFT code", "known_error": "In our tests on 61 crystals, our DFT code and VASP agreed within 0.05 eV on a centre and 1 point on a share nine times in ten, but another choice of orbitals often changes a share by 10 to 60% of itself, and typically moves a centre by 0.1 eV, or by 0.3 for an early metal's d and 0.7 for a metal's p."}, "notes": ["Our DFT code projects the states on free atoms' orbitals, made orthogonal by Löwdin's method, and our own script averages over energy, so counts and shares are approximate.", "A shell's centre is the mean energy of the middle 80% of its filled states, over all its element's atoms, and its marks are the means around their 10% and 90% points. Its count includes its share of the bonds, so a formally empty shell has one too.", "Energies are from the Fermi level, and states are counted down to −12 eV, or −17 for Ta 5d and P 3p. A shell may have gaps between its marks, so its centre is a mean and needn't be a level. Weight in a distant band can pull a mark far out, and the centre too.", "Densities of states are of both spins, and are converged to about 5%, except beside narrow peaks and in dips. Those at the Fermi level are averaged over about 0.1 eV, so beside a steep edge they take in its tail.", "The rest of the states lies in shells that aren't named, such as most elements' outer s, or in no orbital, as between the atoms. Most metals' empty p shells aren't projected on, so their neighbours' counts and shares take in part of that weight.", "These states are calculated without spin–orbit coupling, which would split Ta 5d.", "The remaining notes are on the crystal's structure and ground state.", "A real form can lie above another if it is made at high pressure or temperature. DFT can also misrank two forms, as r²SCAN puts rutile above anatase, and hcp Co above bcc."], "caution": "The crystal's structure or ground state is in some doubt; see the notes after the results.", "values": {"filled_shells": {"Ta 5d": {"electrons_per_atom": 4.1, "centre_eV": -2.47, "lower_mark_eV": -5.5, "upper_mark_eV": -0.5}, "Ni 3d": {"electrons_per_atom": 8.7, "centre_eV": -2.95, "lower_mark_eV": -4.1, "upper_mark_eV": -1.4}, "P 3p": {"electrons_per_atom": 3.5, "centre_eV": -5.77, "lower_mark_eV": -9.2, "upper_mark_eV": -2.7}}, "states_at_the_fermi_level_per_eV_per_atom": 0.65, "mean_states_per_eV_per_atom_in_ranges_from_the_fermi_level": {"−1.5 to 0 eV": 0.79, "−0.3 to 0 eV": 0.69, "0 to 0.3 eV": 0.64, "0 to 1.5 eV": 0.56}, "shares_at_the_fermi_level_percent": {"Ta 5d": 75, "Ni 3d": 13, "P 3p": 2, "the rest": 11}, "states_at_the_fermi_level_per_eV_per_atom_of_its_element": {"Ta 5d": 0.73, "Ni 3d": 0.49, "P 3p": 0.073}}, "structure": {"cell": {"a": 6.13, "c": 4.923}, "sites": [["Ta", "8m", 0.1612, 0.3365, 0], ["Ni", "2a", 0, 0, 0.25], ["P", "2c", 0.5, 0.5, 0.25]], "relaxed_in": "r²SCAN", "starting_structure": "a calculated one from the Materials Project"}, "ground_state": {"method": "r²SCAN", "program": "our DFT code", "energy_above_hull_meV_per_atom": 129, "magnetic_order": "none"}, "notes_on_the_results": {"notes": ["Within 1.5 eV of the Fermi level the density of states, per eV and atom and averaged over about 0.1 eV, is highest (1.06) at the lower end of that range. Within 1.5 eV of the Fermi level it is lowest (0.44) at +1.20 eV.", "The remaining notes are on the crystal's structure and ground state.", "The crystal lies 129 meV per atom above another structure of this formula, one from our own calculations in space group P4/nbm."]}, "run_times": {"this_property": ["Our DFT code, r²SCAN single point with density of states (12 atoms, 252 k-points, 1,573-point k-mesh for the density of states): 18 s on 16 vCPUs (AMD EPYC)."]}}